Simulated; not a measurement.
{"formula": "KYF4", "space_group": "P3_1", "property": "relaxed structure and formation energy", "method": {"name": "r²SCAN", "program": "dft", "known_error": "On oxides and halides in our tests, it missed measured formation enthalpies by 0.07 eV per atom and volumes by 1% on average. Its competing phases and elements may have used any of our builds. Put on one zero, their energies agreed within 0.13 meV per atom in nine of ten, but about one magnetic run in fifty ended in another state."}, "notes": ["A learned potential took the relaxation's first steps, and DFT finished it. No distortion of lower symmetry was looked for, except any that an order of spins or orbitals brings, so the crystal may be unstable against one.", "The hull is built from a list of measured and predicted phases of these elements, in the same method. Most of those were relaxed by a learned potential and then loosely by DFT, which in a few left the potential's cell as it was.", "In our tests the cohesive energies of 22 transition metals missed by 0.4 eV per atom on average, and a compound carries its elements' errors in proportion.", "A label such as K1 counts that element's sites, in the structure's order.", "The formation energy is relative to bcc K, hcp Y (ferromagnetic in r²SCAN, unlike the real metal; the moments lower that metal by about 40 meV per Y atom) and F₂ molecules.", "The gap of a halide in r²SCAN is typically 25 to 35% too narrow, by our tests."], "structure": {"cell": {"a": 8.137, "c": 10.139}, "sites": [["K", "3a", -0.0011, 0.1665, 0], ["K", "3a", 0.5002, 0.1535, 0.9708], ["Y", "3a", 0.1534, 0.4966, 0.6439], ["Y", "3a", 0.3404, 0.3083, 0.3141], ["F", "3a", 0.0086, 0.6164, 0.7617], ["F", "3a", 0.0465, 0.1849, 0.2573], ["F", "3a", 0.0824, 0.7341, 0.1896], ["F", "3a", 0.136, 0.6428, 0.4587], ["F", "3a", 0.2165, 0.6179, 0.9741], ["F", "3a", 0.2279, 0.0172, 0.4113], ["F", "3a", 0.4595, 0.1396, 0.2243], ["F", "3a", 0.5301, 0.1594, 0.7165]], "relaxed_in": "r²SCAN", "before_relaxation": {"source": "a calculated one from the Materials Cloud three-dimensional crystals database, as copied in the data set Massive Atomic Diversity", "space_group": "P3_1", "cell": {"a": 8.113, "c": 10.107}, "sites": [["K", "3a", 0.0012, 0.1678, 0], ["K", "3a", 0.5009, 0.1544, 0.9712], ["Y", "3a", 0.154, 0.4956, 0.645], ["Y", "3a", 0.3396, 0.3082, 0.315], ["F", "3a", 0.0095, 0.6142, 0.7636], ["F", "3a", 0.0464, 0.1853, 0.2574], ["F", "3a", 0.0813, 0.7333, 0.1909], ["F", "3a", 0.1372, 0.646, 0.4625], ["F", "3a", 0.2199, 0.6243, 0.9766], ["F", "3a", 0.227, 0.0176, 0.4116], ["F", "3a", 0.4571, 0.1383, 0.2244], ["F", "3a", 0.5294, 0.1579, 0.7163]]}}, "values": {"formation_energy_eV_per_atom": -4.009, "energy_above_hull_meV_per_atom": 14, "cohesive_energy_eV_per_atom": 5.42, "band_gap_eV": 7.78, "gap_is_direct": false, "least_direct_gap_eV": 7.81, "density_g_per_cm3": 3.5, "volume_Å3_per_atom": 16.15, "magnetic_order": "none", "dimensions_of_bonding": 3, "is_polar": true, "nearest_neighbours_Å": {"Y–F": 2.16, "K–F": 2.56}, "neighbours": {"K1": "8 F at 2.61 to 3.19 Å [1 more F at 3.50 Å]", "K2": "8 F at 2.56 to 2.99 Å", "Y1 and Y2": "7 F at 2.16 to 2.30 Å", "F1 and F3": "2 Y at 2.21 to 2.30 Å (137 to 144° apart) and 2 K at 2.85 to 2.99 Å", "F2 and F8": "1 Y at 2.16 Å and 3 K at 2.56 to 2.63 Å", "F4": "2 Y at 2.25 and 2.27 Å (136° apart) and 1 K at 2.85 Å", "F5": "2 Y at 2.19 and 2.21 Å (165° apart) and 1 K at 3.19 Å", "F6 and F7": "2 Y at 2.23 to 2.29 Å (111 to 114° apart) and 2 K at 2.59 to 2.89 Å"}, "shortest_distances_of_other_pairs_Å": {"Y–Y": 3.77, "K–K": 3.87, "K–Y": 3.96}, "lowest_mixture_of_other_formulas": [{"formula": "KY2F7", "space_group": "C2/m", "share_of_atoms": 0.556, "formation_energy_eV_per_atom": -4.224, "structure_is_from": "the Materials Project"}, {"formula": "K2YF5", "space_group": "Pnma", "share_of_atoms": 0.444, "formation_energy_eV_per_atom": -3.769, "structure_is_from": "the Materials Project"}], "energy_above_that_mixture_meV_per_atom": 13}, "measured": ["Measured on KYF4 (trigonal, P31): density 3.49 g/cm³ (300 K)."], "notes_on_the_results": {"notes": ["Through its 7 F, Y1 shares an edge with 1 Y, and corners with 5 Y. Through its 7 F, Y2 shares an edge with 1 Y, and corners with 3 Y. That count leaves out K.", "The crystal lies 14 meV per atom above another structure of this formula, one built by analogy with a form of KGdF₄, in space group Pnma. That structure has a formation energy of −4.022 eV per atom and 13.9 Å³ per atom, and is listed with 24 atoms in its primitive cell. On its own mesh of k-points, that structure's gap is 8.3 eV in r²SCAN.", "No moments survive from a start with parallel spins.", "The band gap is indirect, from A to Γ. The least direct gap lies at Γ."]}, "run_times": {"relaxation_and_ground_state": ["The learned potential PET-MAD, first guess at the structure, which DFT may not use (36 atoms): 23 s on 4 vCPUs (AMD EPYC).", "r²SCAN single point, 2 runs (36 atoms): 13 s (18 k-points, spin-polarised) and 22 s (81 k-points) on 16 vCPUs (AMD EPYC).", "r²SCAN relaxation (36 atoms, 18 k-points, 5 steps): 13 s on 16 vCPUs (AMD EPYC).", "r²SCAN single point with band energies, 2 runs (36 atoms, 18 k-points): 21 s (bands at 35 k-points) and 21 s (bands at 29 k-points) on 16 vCPUs (AMD EPYC).", "Together these used 26 vCPU-minutes."]}}